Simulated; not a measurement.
{"formula": "CrTiF6", "space_group": "P-1", "property": "infrared spectrum", "method": {"name": "r²SCAN+U (U = 1 eV on Cr and 1.4 eV on Ti), from the harmonic vibrations at Γ and the Born charges, with those charges from Berry phases, and with the electronic permittivity in HSE06", "program": "dft", "known_error": "In our tests of r²SCAN on 200 measured infrared and Raman lines of 41 crystals, half of the frequencies were within 1.6% and nine in ten within 7%, soft ones worst, but no intensity was compared with a measurement; none of those tests was on a magnet."}, "notes": ["In our tests HSE06's electronic permittivity was 5% below the measured one in MnO, and 7 to 25% below PBEsol+U's in four oxides.", "By symmetry, the optical modes are 9Ag, seen in Raman spectra alone; and 12Au, seen in infrared spectra alone.", "Only a few kinds of bond are examined in naming a mode's motion, so it may also stretch others.", "The lines are at their harmonic, transverse frequencies. Stability away from Γ wasn't calculated. Intensities are areas, averaged over directions and for a mole of the formula as it's written. A relative one has the largest as 100, and is null where symmetry forbids the line. Only the main shares of the kinetic energy are given.", "The remaining notes are on the crystal's structure and ground state.", "In our tests on five chlorides and bromides, the gap in r²SCAN with a U was up to 1.5 eV too narrow. We have tested no fluoride, whose gap may be several eV too narrow.", "r²SCAN+U can choose the wrong magnetic order, or give one to a crystal that really has none.", "With a U, an order of the d orbitals can distort a crystal far more than it really does."], "caution": "Some of these results are doubtful; see the notes after them.", "structure": {"cell": {"a": 4.994, "b": 5.044, "c": 5.373, "alpha": 90.02, "beta": 117.6, "gamma": 119.23}, "sites": [["Cr", "1a", 0, 0, 0], ["Ti", "1g", 0, 0.5, 0.5], ["F", "2i", 0.1145, 0.873, 0.7461], ["F", "2i", 0.125, 0.7521, 0.241], ["F", "2i", 0.4903, 0.3572, 0.2376]], "relaxed_in": "r²SCAN+U (U = 1 eV on Cr and 1.4 eV on Ti)", "starting_structure": "a calculated one from the Open Quantum Materials Database"}, "values": {"infrared_active_lines": 12, "strongest_line_cm-1": 512, "its_intensity_km_per_mol": 1049, "total_intensity_km_per_mol": 3557, "highest_polar_longitudinal_frequency_cm-1": 711, "lines": [{"frequency_cm-1": 114, "symmetry": "Ag", "relative_intensity": null, "raman_active": true, "kinetic_energy": "F 100%"}, {"frequency_cm-1": 125, "symmetry": "Ag", "relative_intensity": null, "raman_active": true, "kinetic_energy": "F 100%"}, {"frequency_cm-1": 186, "symmetry": "Au", "relative_intensity": 5, "raman_active": false, "kinetic_energy": "F 92%"}, {"frequency_cm-1": 193, "symmetry": "Au", "relative_intensity": 2, "raman_active": false, "kinetic_energy": "F 95%"}, {"frequency_cm-1": 228, "symmetry": "Au", "relative_intensity": 3, "raman_active": false, "kinetic_energy": "F 82%"}, {"frequency_cm-1": 231, "symmetry": "Ag", "relative_intensity": null, "raman_active": true, "kinetic_energy": "F 100%"}, {"frequency_cm-1": 256, "symmetry": "Au", "relative_intensity": 14, "raman_active": false, "kinetic_energy": "F 65%, Ti 24%"}, {"frequency_cm-1": 264, "symmetry": "Au", "relative_intensity": 11, "raman_active": false, "kinetic_energy": "F 53%, Ti 26%, Cr 21%"}, {"frequency_cm-1": 268, "symmetry": "Au", "relative_intensity": 9, "raman_active": false, "kinetic_energy": "F 57%, Cr 23%, Ti 20%"}, {"frequency_cm-1": 272, "symmetry": "Ag", "relative_intensity": null, "raman_active": true, "kinetic_energy": "F 100%"}, {"frequency_cm-1": 291, "symmetry": "Ag", "relative_intensity": null, "raman_active": true, "kinetic_energy": "F 100%"}, {"frequency_cm-1": 303, "symmetry": "Ag", "relative_intensity": null, "raman_active": true, "kinetic_energy": "F 100%"}, {"frequency_cm-1": 393, "symmetry": "Ag", "relative_intensity": null, "raman_active": true, "kinetic_energy": "F 100%", "motion": "stretches Cr–F and Ti–F"}, {"frequency_cm-1": 417, "symmetry": "Au", "relative_intensity": 13, "raman_active": false, "kinetic_energy": "Ti 39%, Cr 35%, F 26%", "motion": "stretches Ti–F"}, {"frequency_cm-1": 429, "symmetry": "Au", "relative_intensity": 13, "raman_active": false, "kinetic_energy": "Ti 40%, F 33%, Cr 27%", "motion": "stretches Ti–F"}, {"frequency_cm-1": 437, "symmetry": "Au", "relative_intensity": 4, "raman_active": false, "kinetic_energy": "Ti 46%, Cr 35%, F 19%", "motion": "stretches Ti–F"}, {"frequency_cm-1": 498, "symmetry": "Ag", "relative_intensity": null, "raman_active": true, "kinetic_energy": "F 100%", "motion": "stretches Cr–F and Ti–F"}, {"frequency_cm-1": 501, "symmetry": "Au", "relative_intensity": 85, "raman_active": false, "kinetic_energy": "F 74%, Cr 23%", "motion": "stretches Cr–F"}, {"frequency_cm-1": 512, "symmetry": "Au", "relative_intensity": 100, "raman_active": false, "kinetic_energy": "F 75%, Cr 19%", "motion": "stretches Cr–F and Ti–F"}, {"frequency_cm-1": 517, "symmetry": "Au", "relative_intensity": 80, "raman_active": false, "kinetic_energy": "F 71%, Cr 27%", "motion": "stretches Cr–F"}, {"frequency_cm-1": 605, "symmetry": "Ag", "relative_intensity": null, "raman_active": true, "kinetic_energy": "F 100%", "motion": "stretches Cr–F and Ti–F"}]}, "ground_state": {"method": "r²SCAN+U", "program": "dft", "energy_above_hull_meV_per_atom": 0, "magnetic_order": "antiferromagnetic"}, "notes_on_the_results": {"notes": ["The second strongest line, at 501 cm⁻¹, is 85% as strong as the strongest, so a small error could make them change places.", "The Born charges, as means over directions and each element's atoms, are 3.50 for Cr, 3.72 for Ti and −1.20 for F. A line's dipole needn't follow from the mean Born charges, since their principal values run from −2.46 to −0.55 for F.", "The remaining notes are on the crystal's structure and ground state.", "The crystal's relaxation began in space group R-3 with 8 atoms in the primitive cell, and didn't keep that symmetry."]}, "run_times": {"this_property": ["r²SCAN+U finite-difference Γ-point phonons with their ground state (16 atoms, 72 k-points, spin-polarised): 6.2 min on 16 vCPUs (AMD EPYC).", "r²SCAN+U single point with Berry-phase polarisation, 25 runs (16 atoms, 144 k-points, spin-polarised): 13 to 42 s each on 16 vCPUs, summing to 13 min.", "HSE06 single point (16 atoms, 24 k-points, spin-polarised): 6.0 min on 16 vCPUs (AMD EPYC).", "HSE06 DFPT permittivity and Born charges with their ground state (16 atoms, 24 k-points, further k-points of its own for the field's response, spin-polarised): 3.9 min on 16 vCPUs (AMD EPYC).", "Together these used 7.8 vCPU-hours."]}}